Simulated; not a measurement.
{"formula": "K2U2HfTe6", "space_group": "C2/m", "property": "magnetic ground state among collinear orders", "method": {"name": "r²SCAN+rVV10", "program": "dft", "known_error": "On compounds of Ce, Yb and the actinides in our tests, it told rightly whether a magnet has a net moment or is an antiferromagnet in 29 of 41, and gave moments to 30 of 43 that have no magnetic order. Its competing phases and elements may have used any of our builds. Put on one zero, their energies agreed within 0.13 meV per atom in nine of ten, but about one magnetic run in fifty ended in another state."}, "notes": ["The moments are spins alone, and a site's is that within a sphere whose radius is about 0.4 of its atom's shortest bond.", "A label such as Te1 counts that element's sites, in the structure's order.", "The values with spin–orbit coupling rest on a further run, with no atom moved and the spins started along c. All the others leave it out. A small change in an actinide's spin doesn't show that the coupling matters little.", "The polarisation is averaged over about 0.1 eV.", "A partly filled 5f shell has several states in r²SCAN, and a calculation can end in one that is up to 0.1 eV per atom above the lowest, with another gap and another ranking of the magnetic orders. In our tests, r²SCAN's volumes for metals with moments on uranium ran from 4% too small to 7% too large.", "The moments on uranium are the spins alone, without the orbital moment, which opposes the spin and is usually as large or larger. The real moments on uranium, and their order, may be quite different, and in many such metals they vanish.", "r²SCAN+rVV10 can give a metal moments that are too large, or that the real one lacks, and can choose the wrong order."], "caution": "Some of these results are doubtful; see the notes after them.", "structure": {"cell": {"a": 7.615, "b": 13.08, "c": 8.647, "beta": 107.93}, "sites": [["K", "4g", 0, 0.1739, 0], ["U", "4h", 0, 0.3322, 0.5], ["Hf", "2c", 0, 0, 0.5], ["Te", "4i", 0.2384, 0, 0.2907], ["Te", "8j", 0.2319, 0.154, 0.712]], "relaxed_in": "r²SCAN+rVV10", "starting_structure": "a calculated one from the Alexandria database"}, "values": {"magnetic_order": "ferromagnetic", "kind_of_order_is_decided_in_this_method": false, "net_moment_μB_per_formula_unit": 6.0, "magnetisation_T": 0.17, "site_moments_μB": {"U": 2.7, "Hf": 0.13, "Te1": -0.03, "Te2": -0.03}, "spin_polarisation_at_fermi_level_percent": 100, "whole_band_gap_of_the_insulating_spin_eV": 1.57, "with_spin_orbit": {"sizes_of_spin_moments_μB": {"U": 2.55, "Hf": 0.16}, "net_spin_moment_μB_per_formula_unit": 5.78}, "without_it_on_the_same_k_points": {"sizes_of_spin_moments_μB": {"U": 2.7, "Hf": 0.13}, "net_spin_moment_μB_per_formula_unit": 6.0}, "list_of_orders": [{"order": "spins opposed in half of the U–U pairs at 4.36 Å, none at 4.38 Å and half at 8.60 Å", "energy_meV_per_magnetic_atom": -0.7}, {"order": "spins opposed in 1/4 of the U–U pairs at 4.36 Å, half at 4.38 Å and 1/4 at 8.60 Å", "energy_meV_per_magnetic_atom": -0.5}, {"order": "parallel spins", "energy_meV_per_magnetic_atom": 0}, {"order": "spins opposed in none of the U–U pairs at 4.36 Å, none at 4.38 Å and all at 8.60 Å", "energy_meV_per_magnetic_atom": 0.0}, {"order": "spins opposed in all of the U–U pairs at 4.36 Å, none at 4.38 Å and all at 8.60 Å", "energy_meV_per_magnetic_atom": 18.7}]}, "ground_state": {"method": "r²SCAN+rVV10", "program": "dft", "energy_above_hull_meV_per_atom": 35}, "notes_on_the_results": {"notes": ["By their coarse meshes of k-points, the list's energies can be several meV off.", "The magnetic order is undecided, since an order that lay near or below parallel spins in rougher runs has no final run on this structure. The values are for the lowest that has one.", "This is the lowest state found from 12 collinear starts. The list's distances and energies, per U, are from rougher runs with fewer k-points, on the structure to which parallel spins first relaxed. With the two compared states relaxed and with the full k-points, the best other state lies 14.3 meV per U higher. The list leaves out further states, from +5.9 up.", "Parallel spins gain 15.5 meV per U by a distortion that changes the crystal's symmetry, to which an opposed order led. Much of that gain may come from another filling of the f orbitals, and not from the atoms' moves.", "Another order, which lay 0.5 meV per U below parallel spins in the rougher runs, has no final run on this state's structure. So their lead may be smaller.", "It is a half-metal, with its gap in the minority spin. DFT can miss strong correlation in the 5f bands of uranium, so the real states at the Fermi level may be quite different.", "The ground state's bands, in r²SCAN+rVV10, touch or overlap only slightly, and that functional can close a real gap.", "Spin–orbit coupling takes the ground state's density of states at the Fermi level from 0.05 to 0.13 per eV per atom."]}}